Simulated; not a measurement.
{"formula": "MnPd6Au12", "space_group": "R-3", "property": "Mössbauer parameters", "of": {"nucleus": "197Au"}, "method": {"name": "r²SCAN", "program": "dft", "known_error": "Those of linear gold(I) were 11 to 38% too small, and those of square-planar gold(III) up to 1.9 mm/s off, most of all where the measured one is near zero. These runs use the DFT code's usual PAW data, as the ground state did."}, "notes": ["The hyperfine field rests on the calculated magnetic order, leaves out its orbital and dipolar parts, which can be as large, and isn't given as a value. It has hardly been tested at this nucleus, and may be several times off.", "Spin–orbit coupling is left out, which can move the gradients at and beside Au. In our tests it moved some heavy elements' by next to nothing, and Bi's in Bi₂Se₃ by over half.", "The gradients are those of the magnetic state, whose order, uneven filling of the orbitals or slight distortion can give a site a gradient or an asymmetry that the structure's symmetry forbids.", "Where the asymmetry is near 1, the signs and Vzz's axis say little.", "The remaining notes are on the crystal's structure and ground state.", "r²SCAN can give a metal moments that are too large, or that the real one lacks, and can choose the wrong order."], "caution": "Some of these results are doubtful; see the notes after them.", "structure": {"cell": {"a": 9.756, "c": 11.756}, "sites": [["Mn", "3a", 0, 0, 0], ["Pd", "18f", 0.0336, 0.4435, 0.706], ["Au", "18f", 0.0374, 0.1847, 0.8101], ["Au", "18f", 0.065, 0.8445, 0.4137]], "relaxed_in": "r²SCAN", "starting_structure": "a calculated one from the Alexandria database"}, "values": {"sites": {"Au1": {"isomer_shift_mm_per_s": null, "quadrupole_splitting_mm_per_s": 0.71, "Vzz_1e21_V_per_m2": 5.95, "asymmetry": 0.88, "Vzz_axis": "at 81° to its shortest bond (to Au)", "contact_hyperfine_field_T": null}, "Au2": {"isomer_shift_mm_per_s": null, "quadrupole_splitting_mm_per_s": 1.23, "Vzz_1e21_V_per_m2": 11.0, "asymmetry": 0.59, "Vzz_axis": "at 68° to its shortest bond (to Au)", "contact_hyperfine_field_T": null}}}, "ground_state": {"method": "r²SCAN", "program": "dft", "energy_above_hull_meV_per_atom": 60, "magnetic_order": "antiferromagnetic"}, "notes_on_the_results": {"notes": ["The parameters are for atoms at rest. Velocities are for the γ ray of 77.3 keV. The splitting has the sign of eQVzz, for the ground level's tabulated quadrupole moment Q of +547 mb (Stone, IAEA, INDC(NDS)-0833, 2021). A site's number counts its element's sites in the structure's order.", "At Au1 the isomer shift comes out as +0.31 mm/s.", "At Au1, a coarser mesh of k-points changes the quadrupole splitting by 0.04 mm/s.", "At Au1 the calculation gives a contact hyperfine field of size 19.6 T.", "At Au2 the isomer shift comes out as +0.24 mm/s.", "At Au2 the calculation gives a contact hyperfine field of size 2.9 T.", "By Löwdin's projections in the DFT code, Au1's d orbitals hold 9.76 electrons, and dxy + dx²−y² − (dxz + dyz)/2 − dz² is −0.03, with z along the axis of Vzz; Au2's d orbitals hold 9.77 electrons, and dxy + dx²−y² − (dxz + dyz)/2 − dz² is −0.05, with z along the axis of Vzz. These counts move charge from anions to cations, so they compare only between sites with like neighbours, and to about 0.03 electron. A positive imbalance makes Vzz more positive, but uneven p orbitals, which aren't counted, often outweigh it.", "The isomer shift is against a source in Pt, from the density at the nucleus by a straight line that is fitted to the measured shifts of 12 sites. It misses those by nearly a fifth of their range, so the shift isn't given as a value."]}, "run_times": {"this_property": ["r²SCAN single point with electric field gradients (38 atoms, 162 k-points, spin-polarised): 12 min on 16 vCPUs (Intel Xeon).", "r²SCAN single point with electric field gradients on a coarser k-mesh as a check (38 atoms, 98 k-points, spin-polarised): 58 s on 16 vCPUs (Intel Xeon).", "r²SCAN single point (38 atoms, 5×5×5 k-mesh, spin-polarised): 3.5 min on 16 vCPUs (Intel Xeon).", "Together these used 4.3 vCPU-hours."]}}